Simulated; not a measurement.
{"formula": "TiV4Fe", "space_group": "C2/m", "property": "electric field gradients and quadrupole couplings", "method": {"name": "r²SCAN", "program": "dft", "known_error": "In our tests on 74 crystals, none a known magnet or with a U, 83 quadrupole couplings lay typically 10% from the measured ones, but small ones can be far off, and in four salts with nearly degenerate d orbitals Fe's Mössbauer splittings were mostly 1.6 to 3 times too large."}, "notes": ["The gradients are for atoms at rest. Vzz is the tensor's principal value of largest size. A coupling is the size of eQVzz/h, for the isotope's tabulated quadrupole moment Q (Stone, IAEA, INDC(NDS)-0833, 2021). A site's number counts its element's sites in the structure's order.", "The gradients are those of the magnetic state, whose order, uneven filling of the orbitals or slight distortion can give a site a gradient or an asymmetry that the structure's symmetry forbids. Where it makes a site's atoms differ, the largest is given. An NQR line leaves out the hyperfine field of that order, which would split it.", "The remaining notes are on the crystal's structure and ground state.", "r²SCAN puts the magnetic metals Cr, Fe and Co too low in energy beside many of their compounds, so one that has been made can seem unstable, most of all where that element is among its competing phases.", "r²SCAN can give a metal moments that are too large, or that the real one lacks, and can choose the wrong order."], "caution": "Some of these results are doubtful; see the notes after them.", "structure": {"cell": {"a": 9.029, "b": 4.228, "c": 5.241, "beta": 125.16}, "sites": [["Ti", "2a", 0, 0, 0], ["V", "4i", 0.3209, 0, 0.6516], ["V", "4i", 0.3432, 0, 0.1725], ["Fe", "2c", 0, 0, 0.5]], "relaxed_in": "r²SCAN", "starting_structure": "a calculated one from the Alexandria database"}, "values": {"sites": {"Ti": {"Vzz_1e21_V_per_m2": 1.52, "asymmetry": 0.99, "isotope": "49Ti", "quadrupole_coupling_size_MHz": 9.1, "highest_NQR_line_MHz": 1.74}, "V1": {"Vzz_1e21_V_per_m2": 1.06, "asymmetry": 0.66, "Vzz_axis": "along b", "isotope": "51V", "quadrupole_coupling_size_MHz": 1.33, "highest_NQR_line_MHz": 0.271}, "V2": {"Vzz_1e21_V_per_m2": -1.49, "asymmetry": 0.64, "Vzz_axis": "along b", "isotope": "51V", "quadrupole_coupling_size_MHz": 1.87, "highest_NQR_line_MHz": 0.383}, "Fe": {"Vzz_1e21_V_per_m2": -1.65, "asymmetry": 0.25}}}, "ground_state": {"method": "r²SCAN", "program": "dft", "energy_above_hull_meV_per_atom": 61, "magnetic_order": "antiferromagnetic"}, "notes_on_the_results": {"notes": ["By Löwdin's projections, V1's d orbitals hold 4.07 electrons, and dxy + dx²−y² − (dxz + dyz)/2 − dz² is −0.07, with z along the axis of Vzz; V2's d orbitals hold 3.99 electrons, and dxy + dx²−y² − (dxz + dyz)/2 − dz² is +0.05, with z along the axis of Vzz. These counts move charge from anions to cations, so they compare only between sites with like neighbours, and to about 0.03 electron. A positive imbalance makes Vzz more positive, but uneven p orbitals, which aren't counted, often outweigh it.", "At Ti and Fe, a coarser mesh of k-points may change the gradient by up to a quarter, or by 0.04 × 10²¹ V/m² where it is small.", "Where the asymmetry is near 1, Vzz's sign and axis say little."]}, "run_times": {"this_property": ["r²SCAN single point with electric field gradients, 2 runs (12 atoms, spin-polarised): 38 s (540 k-points) and 66 s (1,120 k-points) on 16 vCPUs (AMD EPYC).", "r²SCAN single point (12 atoms, 540 k-points, spin-polarised): 45 s on 16 vCPUs (AMD EPYC).", "Together these used 40 vCPU-minutes."]}}